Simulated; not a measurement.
{"formula": "BaCdAsF", "space_group": "P4/nmm", "property": "large polarons", "method": {"name": "r²SCAN, by Fröhlich's model and Feynman's solution of it, from the band masses, the Born charges and the vibrations at Γ", "program": "dft", "known_error": "In our tests on six simple semiconductors and halides, the electrons' coupling lay within 20% of the value that follows from measurements in five (listed by Devreese, arXiv:cond-mat/0004497) and was half of it in CuCl (whose measured phonon we took from memory), and holes, edges of d or f bands and compounds of Pb, Bi or Po weren't tested."}, "notes": ["Spin–orbit coupling is left out. Where an edge is made of the levels of As, other than s levels, it can change that carrier's mass severalfold, and the other values change with the mass.", "Masses are in electron masses, at the polar phonons' energy from each band edge, and α is the Fröhlich coupling. The model leaves out short-range forces, which can trap a carrier whatever its α.", "The remaining notes are on the crystal's structure and ground state.", "The gap in r²SCAN is typically 20 to 30% too narrow, by our tests."], "caution": "Some of these results are doubtful; see the notes after them.", "values": {"electron_frohlich_coupling": 1.16, "electron_polaron_binding_meV": 32, "electron_polaron_mass_m_e": 0.33, "hole_frohlich_coupling": null, "hole_polaron_binding_meV": null, "hole_polaron_mass_m_e": null, "mean_longitudinal_polar_phonon_meV": 27}, "structure": {"origin_choice": 2, "cell": {"a": 4.426, "c": 9.58}, "sites": [["Ba", "2c", 0.25, 0.25, 0.3467], ["Cd", "2a", 0.75, 0.25, 0], ["As", "2c", 0.25, 0.25, 0.8237], ["F", "2b", 0.75, 0.25, 0.5]], "relaxed_in": "r²SCAN", "starting_structure": "a calculated one from the Materials Project"}, "ground_state": {"method": "r²SCAN", "program": "dft", "energy_above_hull_meV_per_atom": 0, "magnetic_order": "none"}, "notes_on_the_results": {"notes": ["ε∞ is 7.06 and ε₀ is 17.3, and 1/ε∞ − 1/ε₀, as a mean over directions, is 0.0868. The longitudinal polar modes that screen most lie between 18 and 39 meV.", "Electrons, at Γ: the conductivity mass is 0.26, and α uses ⟨√m⟩² = 0.31. Summed over the polar modes, α is 1.16, and with a mean phonon of 27 meV the length √(ħ/2mω) is 21.5 Å. The polaron is bound by 31.8 meV, and its mass is 0.33. With the band's anisotropy, the coupling is taken to add to the polaron's mass as α = 1.33 would in a round band. By direction and band, the masses run from about 0.18 to 1.3 or more, so one mass stands for them only roughly.", "Holes, at Γ: their bands are flat in some direction, so they have no mass, and the model doesn't apply.", "With so narrow a calculated gap, ε∞ and a light band's mass can be far off, and the polarons' values with them."]}, "run_times": {"this_property": ["r²SCAN DFPT Γ-point phonons, permittivity and Born charges with their ground state (8 atoms, 128 k-points, 432-point k-mesh for the density and further k-points of its own for the field's response): 46 s on 16 vCPUs (AMD EPYC).", "r²SCAN single point with band energies (8 atoms, 75 k-points, bands at 49 k-points): 13 s on 4 vCPUs (AMD EPYC).", "Together these used 13 vCPU-minutes."]}}